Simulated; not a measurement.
{"formula": "Ca2MgPtO6", "space_group": "P2_1/c", "property": "lattice thermal conductivity", "of": {"temperature_K": 600}, "method": {"name": "the phonons' Boltzmann equation with three-phonon, four-phonon and isotope scattering but none by electrons or spins, and wave-like tunnelling between branches, on forces from r²SCAN", "program": "The DFT code, phono3py 4.13 and FourPhonon 1.3, with our own scripts for the force constants", "known_error": "In our test on six metals, against the lattice's part in published calculations that have the electrons' scattering, three came within 15% and three were about 2 to 4 times too high, and four carbides and nitrides that we checked for their high values were 4 to 9 times too high."}, "notes": ["The crystal is taken as perfectly ordered, and any mixing of its elements on one kind of site, as in a solid solution, would usually lower the conductivity, and greatly if their masses differ widely.", "The conductivity is a mean over directions, for the perfect lattice as it is at 0 K, whether or not that survives to this temperature.", "The force constants were fitted to the forces in 70 randomly displaced supercells, without the long-range forces of Born charges, which need a gap.", "The forces are those of the ferromagnetic state that was calculated, at 0 K. Heat that the spins carry is left out, and so is their scattering of phonons. That scattering would lower the lattice's part, above all where the spins are disordered.", "In r²SCAN the crystal has no gap, or one of under 0.1 eV. Heat that electrons carry, which is most of a good metal's, is left out, and so is their scattering of phonons. In our test, InAs, InSb and black phosphorus, whose calculated gaps are under 0.1 eV, came within 13% of their measured conductivities. Cu, TiC and θ-TaN came within 15% of the lattice's part in published calculations that have that scattering, but W was 4 times as high. Al was about 2 to 3.5 times as high as published even without it. TiN, HfN, TaC and NbC, which were checked for their high values, were 4 to 9 times as high as published lattice parts.", "The strongest bonds set the cubic forces' share, which says little of a loosely held atom.", "The carriers' medians are weighted by the heat that each mode carries, and that of the free path needn't be the product of the other two. These medians follow whichever modes still carry the heat, so more scattering can raise them.", "Branches are counted from the lowest at each wavevector.", "The phonons' mesh has 315 wavevectors, and a listed mode's share of the heat is that of all its equivalent wavevectors together. The modes nearest Γ also stand for the longer waves that the mesh misses, so their shares, and those of the lowest frequencies, depend on the mesh.", "Tunnelling between branches is in the conductivity, and is left out of the shares of the heat and of the medians.", "An element's sites are numbered in the order in which the structure lists them.", "The heat capacity and the diffusivity too are the vibrations' alone.", "The supercells' electrons are smeared by 0.2 eV, which weakens any anomaly that comes from the Fermi surface.", "Wavevectors q are in the reciprocal axes of the conventional cell.", "The values leave out spin–orbit coupling.", "The remaining notes are on the crystal's structure and ground state.", "Without a U, r²SCAN can turn an insulating oxide or halide with moments into a metal.", "The magnetic orders were compared without spin–orbit coupling, which is strong on Pt, and can change which is lowest.", "r²SCAN can give a metal moments that are too large, or that the real one lacks, and can choose the wrong order."], "caution": "Some of these results are doubtful; see the notes after them.", "values": {"conductivity_W_per_m_K": 2.7, "conductivity_by_axis_W_per_m_K": {"a": 2.6, "b": 2.6, "c": 2.9}, "isotopically_pure_conductivity_W_per_m_K": 2.7, "conductivity_in_100_nm_grains_W_per_m_K": 2.3, "conductivity_by_axis_within_one_100_nm_grain_W_per_m_K": {"a": 2.2, "b": 2.2, "c": 2.5}, "frequency_below_which_heat_is_carried_in_100_nm_grains_cm-1": {"50%": 76, "90%": 205}, "percent_of_heat_by_the_lowest_three_branches_in_100_nm_grains": 69, "lattice_thermal_diffusivity_mm2_per_s": 0.81, "isochoric_heat_capacity_MJ_per_m3_K": 3.36, "heat_carriers": {"median_free_path_nm": 14, "median_speed_km_per_s": 3.2, "median_lifetime_ps": 4.0, "percent_of_heat_capacity_that_carries_half_the_heat": 0.59}, "frequency_below_which_heat_is_carried_cm-1": {"50%": 73, "90%": 177}, "percent_of_heat_by_frequency_cm-1": {"0 to 50": 26, "50 to 100": 49, "100 to 150": 13, "150 to 200": 4, "200 to 250": 1, "250 to 300": 1, "300 to 350": 1, "over 350": 5}, "percent_of_heat_by_branch": {"1": 25, "2": 22, "3": 27, "4": 5, "5": 4, "6": 2, "7 to 60": 14}, "modes_that_carry_the_most_heat": [{"branch": 3, "at": "q = (1/9, 0, −1/5)", "equivalent_wavevectors": 2, "frequency_cm-1": 49, "speed_km_per_s": 6.0, "lifetime_ps": 12, "percent_of_heat": 3.9}, {"branch": 3, "at": "q = (1/9, 0, 0)", "equivalent_wavevectors": 2, "frequency_cm-1": 52, "speed_km_per_s": 6.0, "lifetime_ps": 11, "percent_of_heat": 3.5}, {"branch": 3, "at": "q = (0, 1/7, 0)", "equivalent_wavevectors": 2, "frequency_cm-1": 53, "speed_km_per_s": 5.9, "lifetime_ps": 8.4, "percent_of_heat": 3.1}, {"branch": 3, "at": "q = (1/9, 1/7, −1/5)", "equivalent_wavevectors": 4, "frequency_cm-1": 73, "speed_km_per_s": 5.7, "lifetime_ps": 5.7, "percent_of_heat": 3.1}, {"branch": 3, "at": "q = (0, 1/7, 1/5)", "equivalent_wavevectors": 4, "frequency_cm-1": 78, "speed_km_per_s": 5.9, "lifetime_ps": 5.2, "percent_of_heat": 3.0}, {"branch": 3, "at": "q = (1/9, 1/7, 0)", "equivalent_wavevectors": 4, "frequency_cm-1": 75, "speed_km_per_s": 5.7, "lifetime_ps": 4.6, "percent_of_heat": 2.5}, {"branch": 3, "at": "q = (0, 0, 1/5)", "equivalent_wavevectors": 2, "frequency_cm-1": 57, "speed_km_per_s": 6.3, "lifetime_ps": 5.7, "percent_of_heat": 2.1}, {"branch": 1, "at": "q = (1/9, 0, −1/5)", "equivalent_wavevectors": 2, "frequency_cm-1": 28, "speed_km_per_s": 3.4, "lifetime_ps": 18, "percent_of_heat": 1.8}], "heat_capacity_weighted_anharmonic_linewidth_percent_of_frequency": 4.5, "cubic_forces_at_classical_thermal_displacements_percent_of_harmonic": 22, "four_phonon_percent_of_heat_carrying_phonons_scattering": 12, "tunnelling_percent_of_conductivity": 20}, "structure": {"cell": {"a": 5.389, "b": 5.566, "c": 9.383, "beta": 125.02}, "sites": [["Ca", "4e", 0.262, 0.0571, 0.7483], ["Mg", "2a", 0, 0, 0], ["Pt", "2d", 0.5, 0, 0.5], ["O", "4e", 0.1639, 0.027, 0.2559], ["O", "4e", 0.2531, 0.6964, 0.0462], ["O", "4e", 0.3576, 0.2105, 0.0497]], "relaxed_in": "r²SCAN", "starting_structure": "a calculated one from the Alexandria database"}, "ground_state": {"method": "r²SCAN", "program": "dft", "energy_above_hull_meV_per_atom": 51, "magnetic_order": "ferromagnetic"}, "notes_on_the_results": {"notes": ["The conductivity would be 11% higher without four-phonon scattering, and unchanged in the relaxation-time approximation.", "Our own correction for the longest sound waves, which phono3py's mesh samples poorly, gives 14% of the conductivity.", "The grains' walls are taken to scatter every phonon. The conductivity in grains includes 0.53 W/(m K) of tunnelling, which was calculated again with the walls' scattering added to the modes' widths. The values by axis within one grain include tunnelling.", "Tunnelling isn't calculated again for the mean values without four-phonon scattering and with one isotope of each element, but is held at 0.53 W/(m K).", "By the fitted force constants, the lowest optical mode at Γ is 94 cm⁻¹, moving the atoms mostly along a, with 60% of its kinetic energy on Pt, 21% on O (11% on O2) and 17% on Ca; and the lowest mode of the waves that double the cell, at q = (0, 0, 1/2), is 68 cm⁻¹, moving the atoms mostly along a, with 53% of its kinetic energy on Pt, 24% on O and 18% on Ca. A mode can be low because its atoms are heavy, so these shares needn't show which atom is held most loosely.", "At 600 K its phonons are strongly damped. Heat then also shifts their frequencies, which is left out, and can change the value by a third or more.", "A separate calculation of its harmonic spectrum, by frozen waves, found no imaginary mode at its own wavevectors.", "The remaining notes are on the crystal's structure and ground state.", "By the formula's charges, its Pt has four 5d electrons, and in an octahedron spin–orbit coupling usually leaves such an ion with no moment (J = 0). So the real crystal may well have no moments on Pt, and no order of them. In our tests K₂OsBr₆ and Ba₂YIrO₆ kept their moments even with the coupling, though both are really non-magnetic (Warzanowski et al., doi:10.1103/PhysRevB.108.125120, 2023; and Hammerath et al., arXiv:1707.06027, 2017).", "Spin–orbit coupling takes the ground state's largest spin moment from 0.57 to 0.39 μB."]}, "run_times": {"this_property": ["Drawing of randomly displaced supercells: 3 s on 4 vCPUs (Intel Xeon).", "r²SCAN single point, 74 runs (spin-polarised): from 39 s (60 atoms, 30 k-points) to 4.2 min (100 atoms, 48 k-points) on 16 vCPUs, summing to 1.9 h.", "phono3py and FourPhonon, phonon Boltzmann transport with three-phonon scattering and randomly sampled four-phonon processes, after a fit of force constants to given forces (20 atoms, 315 three-phonon q-points): 5.1 min on 16 vCPUs (AMD EPYC).", "Together these used 31 vCPU-hours."]}}